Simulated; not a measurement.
{"film": "amorphous In–Ga–Zn oxide (In:Ga:Zn = 5:1:3)", "atoms_in_a_cell": {"In": 40, "Ga": 8, "Zn": 24, "O": 96}, "method": "Plane-wave PAW calculations in our DFT code, on periodic amorphous cells of about 72 metal atoms, which a learned potential quenched and r²SCAN relaxed. The other methods are single points there, and the nuclei are at rest. DD-PBE0 has 1/ε∞ of exact exchange, and HISS is a double range-separated hybrid. DD-RSH-CAM has Thomas and Fermi's range here, counting the d shells, which isn't fitted to ε(q) as the published method's is. In the gaps that share is 0.255 and that range 1.28 Å⁻¹, while for ε∞ DD-PBE0's share is 1.11 over r²SCAN's ε∞ of the cell. The structures are from the one k-point (¼, ¼, ¼), and the levels and masses from a 2×2×2 mesh that includes Γ. Permittivities are by perturbation theory, with the field on a shifted 2×2×2 mesh. The middle of the smooth cutoff is at 540 eV, or 510 in the hybrids and 570 in TASK, and the ageing's trials were at 330.", "film's_making": "The film is modelled by 6 cubic, periodic and stoichiometric cells of 168 atoms, with no surface and no hydrogen of their own. A learned potential cooled each from a melt, at 10 K/ps from 1,900 to 700 K, at no pressure. 2 more of this film's cells were dropped for beginning to crystallise. r²SCAN relaxed the cells to zero pressure, though a cube keeps a shear stress of about 1 GPa, and aged them: it put a vacancy (neutral, and +2) or a proton at each O, or a hydride beside each metal atom, relaxed, undid that and relaxed again, and kept any form that was over 0.04 eV lower with no O–O or metal–metal bond. A wider search can still find lower ones. A sputtered or ALD film isn't made so, and its structure may differ.", "definitions": "The gap is from the highest filled level to the lowest empty one. The former is a localised tail state, so it isn't a Tauc gap. An edge's zero is the electrostatic potential within 0.5 Å of the O nuclei, less the free atom's, as a mean. It depends on the PAW datasets, so only changes between films in one method mean anything. Those aren't band offsets, since the zero moves with O's neighbours, as a core level does. The mass is the mean of three at the conduction band's minimum, with no carriers. The ions' part is harmonic and at fixed strain, and one soft mode can raise it greatly, so a film's is its cells' median. A metal atom is bonded to each O within 2.65 Å for In, 2.4 for Ga and 2.5 for Zn. The number of atoms that a state is spread over is the inverse of the sum of their shares' squares. Bragg strength is the mean of the three largest |⟨exp(ik·r)⟩|², and crystal-like atoms are counted by Steinhardt's q₆, each for the more ordered of the cations and the anions. A cell that passed 0.35 or 25% was dropped.", "known_errors": "In one cell of InGaZnO₄, Γ alone gave gaps within 0.05 eV (1.1%) of this mesh's in r²SCAN, TASK, HSE06, PBE0, DD-RSH-CAM and G₀W₀, and finer meshes raised r²SCAN's ε∞ by 0.4%. G₀W₀'s gap there, at Γ, was 21% wider from HSE06 than from r²SCAN. Before any ageing, eight cells of InGaZnO₄ that were three times as large had mean gaps at Γ 11 ± 4% narrower in r²SCAN and 7 ± 2% in HSE06 than eight of this size (with standard errors). So the gap isn't converged in size, probably since a larger cell holds a deeper tail state. In r²SCAN those cells were 1.3 ± 0.8% denser, and their mean bonds 0.1 to 0.2% longer. For ten cells drawn at random across the films, r²SCAN in VASP (at 600 eV, with its own PAW datasets) gave gaps at Γ 1.2 to 2.7% narrower than our DFT code's, and pressures of 0.8 to 1.1 GPa, which our DFT code's stiffnesses turn into 0.8 to 1.2% more volume. With harder datasets, at 750 eV and Γ alone, one of them had −0.6 GPa.", "lab_check": "Against measured films, r²SCAN's densities of InGaZnO₄, In₂O₃ and Ga₂O₃ were 2.3% off and the peaks of six bond lengths 0.9% (root mean squares), within our bars of 5 and 2%. Ten measured gaps, of eight compositions from In:Ga:Zn 1:0:1 to Ga₂O₃, were compared with the nearest of ours. On average HSE06's were 21% too narrow, which misses our bar of 15%, r²SCAN's 56%, TASK's 25% and those of G₀W₀ on r²SCAN 6%, while HISS's were 8% too wide, DD-PBE0's 9% and DD-RSH-CAM's 34%. A measured gap is an extrapolated onset, which leaves out the tail states that set these. HSE06's changes with composition were off by 18% of the measured changes (0.14 eV), within our bar of 50%. With no bar set, for InGaZnO₄ and Ga₂O₃ the root of DD-PBE0's ε∞ was 3 to 5% under the refractive index at 620 to 980 nm, and that ε∞ with the ions' part was 1 and 10% over the static permittivity. The masses and edges weren't checked.", "cell": 3, "structure_in_r²SCAN": {"cube's_side_Å": 12.9606, "positions_Å": ["In 9.562 6.500 8.354", "In 0.147 11.886 10.800", "In 1.127 4.748 2.316", "In 2.318 5.747 8.898", "In 7.431 4.028 10.414", "In 10.047 8.341 4.838", "In 11.484 2.534 11.012", "In 5.187 12.562 5.904", "In 2.674 7.183 3.919", "In 3.720 11.740 12.244", "In 11.755 12.618 4.329", "In 1.937 12.202 7.476", "In 7.484 6.843 5.165", "In 9.288 2.419 8.424", "In 11.505 0.369 0.510", "In 2.389 8.849 10.579", "In 3.901 3.685 4.288", "In 7.841 8.794 2.374", "In 6.488 3.111 6.667", "In 4.904 0.683 9.183", "In 2.098 8.578 6.801", "In 8.313 11.001 4.828", "In 10.686 6.208 11.819", "In 6.569 4.047 0.438", "In 11.991 4.527 8.339", "In 5.443 6.438 2.288", "In 2.796 11.907 3.723", "In 1.092 4.497 5.981", "In 6.021 1.200 2.825", "In 5.300 9.377 4.703", "In 4.435 6.164 6.368", "In 4.743 10.328 8.682", "In 12.755 9.313 12.723", "In 1.094 2.012 9.064", "In 12.332 8.017 9.566", "In 5.412 8.988 12.196", "In 9.640 4.529 5.769", "In 6.277 7.148 8.958", "In 2.274 6.944 0.396", "In 12.810 9.425 3.521", "Ga 4.453 5.951 10.991", "Ga 3.649 3.531 0.889", "Ga 12.406 9.970 6.908", "Ga 11.578 2.985 3.654", "Ga 9.959 10.162 8.708", "Ga 10.426 10.519 1.907", "Ga 7.553 6.864 12.270", "Ga 0.896 1.488 5.514", "Zn 7.350 3.652 3.719", "Zn 1.779 1.362 2.314", "Zn 1.071 4.337 11.738", "Zn 8.508 1.055 5.177", "Zn 11.229 3.922 0.729", "Zn 11.716 7.043 1.990", "Zn 1.720 1.329 12.362", "Zn 6.845 11.897 10.839", "Zn 8.897 9.550 11.788", "Zn 3.484 2.457 7.136", "Zn 11.633 12.941 7.920", "Zn 7.240 9.554 7.221", "Zn 8.815 1.767 12.084", "Zn 0.972 11.838 1.307", "Zn 9.406 0.671 2.666", "Zn 9.209 5.496 2.471", "Zn 12.648 7.113 5.649", "Zn 5.421 11.304 2.244", "Zn 3.841 3.209 10.783", "Zn 8.015 12.453 7.819", "Zn 9.825 12.564 10.482", "Zn 8.007 11.735 0.412", "Zn 5.768 1.157 12.783", "Zn 3.026 9.535 1.713", "O 8.044 8.979 5.540", "O 7.515 4.722 5.363", "O 2.726 4.863 10.757", "O 11.489 0.356 11.246", "O 9.709 0.350 8.566", "O 7.035 10.317 11.915", "O 1.171 10.508 6.657", "O 3.396 2.180 9.228", "O 0.441 12.891 8.990", "O 5.177 1.369 7.101", "O 7.161 2.853 8.688", "O 7.296 4.916 2.249", "O 7.323 12.624 5.916", "O 4.523 10.354 0.643", "O 6.482 12.252 8.986", "O 5.419 4.375 11.160", "O 1.265 7.182 9.912", "O 8.646 2.501 6.346", "O 11.535 9.893 5.301", "O 12.904 8.214 7.414", "O 0.692 6.768 1.783", "O 5.719 2.687 4.392", "O 9.101 7.619 11.727", "O 1.477 10.400 2.614", "O 10.531 5.775 1.051", "O 4.429 5.686 4.110", "O 11.556 10.953 8.184", "O 3.658 7.395 11.850", "O 11.669 9.021 1.572", "O 4.021 10.207 3.338", "O 3.150 12.229 5.736", "O 2.733 3.111 2.495", "O 5.544 10.473 6.492", "O 3.363 2.356 12.468", "O 9.791 10.635 10.464", "O 3.808 8.079 5.519", "O 1.759 1.334 7.188", "O 2.343 6.226 6.850", "O 7.065 2.487 12.112", "O 6.237 7.768 3.675", "O 4.118 10.102 10.859", "O 6.466 12.740 1.210", "O 4.611 4.098 6.606", "O 6.109 7.217 11.148", "O 1.980 12.530 11.597", "O 12.687 2.931 5.135", "O 12.003 4.478 11.914", "O 9.942 4.375 7.799", "O 9.464 6.673 6.204", "O 1.120 4.078 8.208", "O 3.126 8.999 8.537", "O 11.948 11.330 2.770", "O 2.401 2.906 5.445", "O 11.249 6.023 9.613", "O 0.723 2.489 11.079", "O 4.406 6.231 9.098", "O 11.825 2.496 8.889", "O 9.828 12.336 1.303", "O 4.748 5.079 0.860", "O 6.819 10.438 3.372", "O 8.832 7.141 3.422", "O 1.138 0.474 3.961", "O 10.485 2.228 0.077", "O 2.786 12.655 1.658", "O 1.146 8.257 4.843", "O 8.781 10.725 7.437", "O 7.851 5.852 9.286", "O 7.998 1.775 3.306", "O 9.618 12.590 4.473", "O 9.406 2.918 10.486", "O 3.656 12.074 8.615", "O 8.020 5.099 12.255", "O 6.468 9.184 8.919", "O 3.522 7.548 2.041", "O 11.723 7.487 3.929", "O 5.334 2.481 1.323", "O 12.208 5.416 6.414", "O 0.484 0.963 0.890", "O 12.557 11.395 12.896", "O 12.443 0.239 6.157", "O 5.140 0.060 11.322", "O 8.359 12.872 11.723", "O 11.213 1.300 3.051", "O 4.953 12.727 3.775", "O 6.233 7.051 6.830", "O 10.093 4.126 3.813", "O 12.426 3.653 2.179", "O 1.850 9.000 12.897", "O 10.364 8.386 8.697", "O 6.686 7.686 0.818", "O 2.066 4.774 0.432", "O 0.428 9.824 10.510", "O 9.501 9.859 3.406", "O 1.676 5.368 4.178", "O 8.935 9.925 0.829", "O 11.984 7.767 11.671"], "greatest_shear_stress_from_being_held_cubic_GPa": 1.0}, "network_in_r²SCAN": {"percent_of_atoms_by_their_number_of_bonds": {"In": {"4": 2, "5": 52, "6": 45}, "Ga": {"4": 50, "5": 50}, "Zn": {"4": 83, "5": 17}, "O": {"3": 32, "4": 68}}, "bonds'_quartiles_Å": {"In–O": [2.103, 2.157, 2.226], "Ga–O": [1.829, 1.88, 1.93], "Zn–O": [1.949, 1.998, 2.055]}, "percent_of_linked_polyhedra_that_share": {"a corner": 76, "an edge": 23, "a face": 1}, "radius_of_a_cell's_widest_void_to_the_nuclei_Å": 2.4, "Bragg_strength": 0.16, "percent_of_crystal-like_atoms": 0, "mean_Bader_charges_e": {"In": 1.93, "Ga": 1.94, "Zn": 1.3, "O": -1.29}}, "edge_states_in_HSE06": {"highest_filled": {"atoms_that_it_is_spread_over": 10, "percent_on": {"In": 2, "Ga": 0, "Zn": 13, "O": 85}}, "lowest_empty": {"atoms_that_it_is_spread_over": 154, "percent_on": {"In": 33, "Ga": 3, "Zn": 14, "O": 50}}}, "warnings_on_these_values": ["permittivities: soft_polar_mode"], "values": {"gap, in eV": {"r²SCAN": 0.97, "TASK": 1.86, "HSE06": 2.04, "HISS": 2.94, "DD-PBE0": 2.78, "DD-RSH-CAM": 3.6, "G₀W₀ on r²SCAN": 2.36}, "valence edge against a reference at the O atoms, in eV": {"r²SCAN": -10.12, "TASK": -10.62, "HSE06": -10.93, "HISS": -11.95, "DD-PBE0": -11.38, "DD-RSH-CAM": -12.23}, "conduction edge against a reference at the O atoms, in eV": {"r²SCAN": -9.15, "TASK": -8.75, "HSE06": -8.89, "HISS": -9.01, "DD-PBE0": -8.6, "DD-RSH-CAM": -8.64}, "electron's effective mass, in m₀": {"r²SCAN": 0.204, "TASK": 0.258, "HSE06": 0.232}, "optical permittivity ε∞": {"r²SCAN": 4.36, "DD-PBE0": 3.91}, "ions' part of the static permittivity": {"r²SCAN": 11.5}, "density, in g/cm³": {"r²SCAN": 6.3}, "mean In–O bond, in Å": {"r²SCAN": 2.177}, "mean Ga–O bond, in Å": {"r²SCAN": 1.901}, "mean Zn–O bond, in Å": {"r²SCAN": 2.005}, "mean number of bonds of In": {"r²SCAN": 5.42}, "mean number of bonds of Ga": {"r²SCAN": 4.5}, "mean number of bonds of Zn": {"r²SCAN": 4.17}, "mean number of bonds of O": {"r²SCAN": 3.68}}, "ageing_in_r²SCAN": {"trials": 577, "of_which_lowered_the_cell": 8, "lower_forms_taken": 5, "each_cell's_fall_in_energy_eV": [0.71], "like_trials_afterwards_at_random_sites": 24, "falls_of_over_0.04_eV_in_those": []}, "note_on_the_runs": "A run of the ageing, or of its test, holds dozens to hundreds of relaxations, of which only the longest gives the steps and atoms below. A figure in a warning there is one run's.", "run_times": ["anneals by molecular dynamics, and relaxations with a learned potential, and not DFT, 7 runs (168 atoms): 139 to 1,126 s each on one shared H100.", "r²SCAN relaxation of the atoms and the volume, in our DFT code, 2 runs (168 atoms): 11 to 14 s each on one H200.", "r²SCAN relaxations that age the cell, in our DFT code, 3 runs (169 atoms): 158 to 1,215 s each on one H200.", "permittivities by perturbation theory, in r²SCAN and then DD-PBE0, in our DFT code (168 atoms): 183 s on one H200.", "single points in r²SCAN, TASK, HSE06, HISS, DD-PBE0, DD-RSH-CAM, with the search for lower states, in our DFT code (168 atoms): 194 s on one H200.", "G₀W₀ on r²SCAN, in our DFT code (168 atoms): 46 s on one H200.", "effective masses by perturbation theory, in r²SCAN, TASK and HSE06, in our DFT code (168 atoms): 28 s on one H200.", "r²SCAN relaxations that test the cell's ageing, in our DFT code (167 atoms): 89 s on one H200."]}